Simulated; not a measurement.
{"formula": "La2SiO4Se", "space_group": "Pbcm", "property": "point defect", "of": {"defect": "Se vacancy"}, "method": {"name": "HSE06 supercell at one k-point, with the atoms held where r²SCAN left them after a search in PBEsol, and corrected for its size", "program": "VASP 6.6.1, with our DFT code for the band gap and the permittivities, and pydefect 0.10.1 for the correction", "known_error": "Seven anion vacancies' levels were 0.5 eV from measured ones on average."}, "notes": ["Charges from +2 to 0 were calculated, in a supercell of 64 atoms whose images lie 9.7 Å apart. There, at one mean-value k-point, away from Γ, VASP relaxed six defect structures with PBEsol, and then, with r²SCAN, the best at each charge that the defect held. A relaxation stops, often at its first step in the second functional, once it is predicted to gain under 4 meV more in the first or 8 meV in the second, and that gain is counted. One that runs out of steps may have up to 50 meV left. The size correction (after Kumagai and Oba) uses a static permittivity of 16 to 32 by axis.", "The remaining notes are on the crystal's structure and ground state.", "The gap in r²SCAN is typically 20 to 30% too narrow, by our tests."], "caution": "Some of these results are doubtful; see the notes after them.", "structure": {"cell": {"a": 6.303, "b": 7.346, "c": 11.221}, "sites": [["La", "4c", 0.1067, 0.25, 0], ["La", "4d", 0.3754, 0.5381, 0.25], ["Si", "4c", 0.6114, 0.25, 0], ["O", "8e", 0.2341, 0.5789, 0.0325], ["O", "8e", 0.4529, 0.2313, 0.6154], ["Se", "4d", 0.0803, 0.8989, 0.25]], "relaxed_in": "r²SCAN", "starting_structure": "a calculated one from the Materials Project"}, "values": {"host_band_gap_eV": 3.75, "stable_charges": [2, 1, 0], "further_charges_may_be_stable": true, "transition_levels": [{"charges": "+2/+1", "above_valence_band_eV": 2.01, "below_conduction_band_eV": 1.74}, {"charges": "+1/0", "above_valence_band_eV": 2.64, "below_conduction_band_eV": 1.11}]}, "ground_state": {"method": "r²SCAN", "program": "our DFT code", "energy_above_hull_meV_per_atom": 0, "magnetic_order": "none"}, "notes_on_the_results": {"notes": ["VASP then ran HSE06 on three of the defect's structures and on the perfect cell, with the atoms held. Those are the states that were stable in r²SCAN or might become so, and the hybrid hasn't tested any other charge. The valence-band top is the perfect cell's highest level, moved by r²SCAN's step from its k-point to the true top, and the gap of 3.8 eV is HSE06's by our DFT code.", "As the Fermi level rises through the gap, the defect's charge goes from +2 to +1, then 0. (+2/+1) lies 2.01 eV above the valence-band top and 1.74 eV below the conduction-band bottom. (+1/0) lies 2.64 eV above the valence-band top and 1.11 eV below the conduction-band bottom. No negative state was found to be stable in the gap.", "Counting from the valence-band top, the study from r²SCAN's energies, in the same gap, has (+2/+1) at 1.88 eV; (+1/0) at 2.54 eV.", "At a charge of +2, its 5 nearest La (at first 3.05 to 3.58 Å away) move about 0.2 Å outwards, its 8 nearest O (at first 3.32 to 3.52 Å away) move about 0.1 Å inwards, and its 2 nearest Si (at first 3.58 Å away) move about 0.05 Å inwards. At a charge of +1, with one unpaired electron and 63% of the atoms' spin on three La, its 5 nearest La (at first 3.05 to 3.58 Å away) move about 0.1 Å outwards, its 8 nearest O (at first 3.32 to 3.52 Å away) move about 0.05 Å inwards, and its 2 nearest Si (at first 3.58 Å away) move about 0.05 Å inwards. At a charge of 0, its 5 nearest La (at first 3.05 to 3.58 Å away) move by under 0.05 Å on average, its 8 nearest O (at first 3.32 to 3.52 Å away) move about 0.05 Å inwards, and its 2 nearest Si (at first 3.58 Å away) move about 0.05 Å inwards.", "Much of the conduction-band bottom lies on La, whose 4f levels r²SCAN misplaces, so the defect's levels are less sure than usual. No run was made at a negative charge, since the search stops where PBEsol shows no level of the defect's own for more electrons, so such a state isn't ruled out.", "HSE06 often makes so wide a gap too narrow, by a few tenths of an eV or, in the widest, by over 2 eV, so levels may lie further from one edge or both than is given, and one just inside the true gap may be missed."]}, "run_times": {"this_property": ["Our DFT code, r²SCAN single point (32 atoms, 16 k-points): 63 s on 4 vCPUs (AMD EPYC 7R43).", "Our DFT code, HSE06 single point (32 atoms, 16 k-points): 3.7 min on 16 vCPUs (Intel Xeon).", "Our DFT code, r²SCAN single point with band energies (32 atoms, 54 k-points, bands at 4 k-points): 17 s on 16 vCPUs (Intel Xeon).", "Our DFT code, r²SCAN DFPT Γ-point phonons, permittivity and Born charges with their ground state (32 atoms, 36 k-points, further k-points of its own for the field's response): 3.6 min on 16 vCPUs (AMD EPYC).", "pydefect, finite-size charge corrections, 8 runs: 2 to 4 s each on 4 vCPUs (AMD EPYC), summing to 21 s.", "Its runs, timed or not, include those on the perfect crystal, and the semilocal search for the defect's structures."]}}